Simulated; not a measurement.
{"formula": "Sr6YRh(BO3)6", "space_group": "R-3", "property": "quasiparticle band gap", "method": {"name": "G₀W₀ from r²SCAN, without phonons or spin–orbit coupling, but for the values that name the coupling", "program": "dft", "known_error": "In our tests on nine compounds of Fe, Co, Ni, Ru or Pt without moments, whose gaps are under 3 eV, G₀W₀ from r²SCAN missed the measured gap by 0.25 eV on average, and was usually too wide."}, "notes": ["For the gap with spin–orbit coupling, each band edge is moved as the coupling moves it in r²SCAN.", "Excitons absorb light below this gap: by some tens of meV in a covalent semiconductor, by up to several tenths of an eV in an oxide, and by 1 to 4 eV where molecular ions or separate groups, such as NO₂⁻ or VO₄³⁻, hold them.", "The DFT code gives the quasiparticle levels, and our own scripts extrapolate them in plane waves and k-points and interpolate them onto a denser mesh of k-points.", "Coordinates of k are in the reciprocal axes of the conventional cell."], "caution": "Some of these results are doubtful; see the notes after them.", "structure": {"cell": {"a": 12.231, "c": 9.116}, "sites": [["Sr", "18f", 0.0427, 0.4708, 0.3034], ["Y", "3a", 0, 0, 0], ["Rh", "3b", 0, 0, 0.5], ["B", "18f", 0.0562, 0.1928, 0.2408], ["O", "18f", 0.0071, 0.2631, 0.1873], ["O", "18f", 0.0322, 0.8726, 0.1534], ["O", "18f", 0.0419, 0.1631, 0.3895]], "relaxed_in": "r²SCAN", "starting_structure": "a calculated one from the Materials Cloud three-dimensional crystals database, as copied in the data set Massive Atomic Diversity"}, "values": {"band_gap_eV": 4.9, "gap_type": "indirect, but nearly direct", "valence_top_at": "zone-boundary point k = (0.5, 0, 0.5)", "conduction_bottom_at": "Γ", "least_direct_gap_eV": 4.92, "least_direct_gap_at": "Γ", "numerical_error_eV": 0.06, "quasiparticle_weight_at_valence_top": 0.77, "quasiparticle_weight_at_conduction_bottom": 0.78, "gap_between_the_same_states_in_r²SCAN_eV": 2.8, "gap_between_the_same_states_with_bare_exchange_eV": 13.8, "band_gap_with_spin_orbit_eV": 4.84, "gap_type_with_spin_orbit": "direct, or nearly so", "valence_top_with_spin_orbit_at": "Γ", "least_direct_gap_with_spin_orbit_eV": 4.84}, "ground_state": {"method": "r²SCAN", "program": "dft", "energy_above_hull_meV_per_atom": 0, "band_gap_eV": 2.8, "magnetic_order": "none"}, "notes_on_the_results": {"notes": ["Those differ slightly, which adds to the error of any difference between the runs, and can by itself fail a check.", "Other k-points, in another valley or along a flat band, lie so near an edge in energy that whether the gap is direct is too close to tell. Taken at face value, the valence band is 0.02 eV lower at Γ than at the zone-boundary point k = (0.5, 0, 0.5), and the conduction band is 0.05 eV higher at the zone-boundary point k = (0.5, 0, 0.5) than at Γ.", "On 16 k-points, with the screening and the empty bands cut off at 100 eV, G₀W₀'s gap is an unconverged 4.83 eV. Extrapolating the mesh, from 8 and 16 points, changes that by −0.01 eV. Extrapolating the basis, by runs with harder PAW files and cutoffs of up to 260 eV on a coarser mesh, and by a remainder that is fitted to higher cutoffs in small cells, changes it by +0.08 eV. The numerical error is about ±0.06 eV, mostly from the basis."]}, "run_times": {"this_property": ["G₀W₀@r²SCAN quasiparticle energies with their ground state, 2 runs (32 atoms, 1,001 bands, 100 eV screening cutoff): 17 s (2×2×2 k-mesh) and 21 s (16 k-points) on 16 vCPUs (Intel Xeon).", "G₀W₀@r²SCAN quasiparticle energies with their ground state (32 atoms, 1 k-point, 1,001 bands, 100 eV screening cutoff): 8 s on 4 vCPUs (AMD EPYC).", "G₀W₀@r²SCAN quasiparticle energies with their ground state (32 atoms, 1 k-point, 1,069 bands, 105 eV screening cutoff): 2.5 min on 4 vCPUs (AMD EPYC).", "G₀W₀@r²SCAN quasiparticle energies with their ground state, 2 runs (32 atoms, 1 k-point): 2.0 min (2,002 bands, 165 eV screening cutoff) and 10 min (3,855 bands, 260 eV screening cutoff) on 16 vCPUs.", "r²SCAN single point with band energies, 2 runs (32 atoms, 3×3×3 k-mesh): 7 s (bands at 2 k-points) and 14 s (bands at 1 k-point) on 4 vCPUs (Intel Xeon 6975P-C).", "r²SCAN+SOC single point with band energies (32 atoms, 3×3×3 k-mesh, with a search for the band edges over many further k-points): 25 s on 16 vCPUs (Intel Xeon).", "Together these used 3.8 vCPU-hours."]}}